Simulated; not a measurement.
{"formula": "BiNbO4", "space_group": "C2/c", "property": "surface energy and band edges", "of": {"face": "(1 1 -1)", "termination": "O (out of BiO), with Bi (out of BiO) at 0.20 Å and O at 0.94 Å beneath it as cut"}, "method": {"name": "r²SCAN on a slab, with HSE06 for the band edges that are marked so", "program": "dft", "known_error": "In our tests on ten faces, ionisation energies were on average 0.4 eV off in HSE06 and 0.8 in r²SCAN, and up to 1.1 and 1.7 too low (MgO), and seven faces' affinities 0.3 and 0.4 eV off on average, and up to 0.9 and 1.2; the surface energy is untested."}, "notes": ["The cut isn't flat, but goes round some atoms.", "The slab is bare and stoichiometric. A learned potential (PET-OMat) chose its cut and starting positions, from which r²SCAN relaxed it, with its middle held. A reconstruction may have been missed."], "caution": "Some of these results are doubtful; see the notes after them.", "structure": {"cell": {"a": 12.155, "b": 4.968, "c": 5.635, "beta": 100.46}, "sites": [["Bi", "4e", 0, 0.2198, 0.25], ["Nb", "4c", 0.25, 0.25, 0], ["O", "8f", 0.0967, 0.0898, 0.9519], ["O", "8f", 0.1979, 0.5178, 0.7391]], "relaxed_in": "r²SCAN", "starting_structure": "a calculated one from the Open Quantum Materials Database", "slab": {"atoms": 60, "thickness_A": 18.3, "surface_cell": {"a": 6.57, "b": 7.51, "gamma": 67.9}}}, "values": {"surface_energy_J_per_m2": null, "ionisation_energy_eV": 6.19, "electron_affinity_eV": 3.66, "ionisation_energy_hse06_eV": 6.75, "electron_affinity_hse06_eV": 3.41, "gap_at_face_eV": 2.53, "tensile_surface_stress_averaged_over_directions_N_per_m": -0.6, "outer_atoms_move_out_from_slab_middle_A": {"O": -0.1}}, "ground_state": {"method": "r²SCAN", "program": "dft", "energy_above_hull_meV_per_atom": 21, "magnetic_order": "none"}, "notes_on_the_results": {"notes": ["Relaxed in a learned potential, the crystal would itself distort in this face's cell. That may have lowered the surface energy by up to 0.06 J/m², so it isn't given as a value. The slab's free planes may have distorted too, so its other values are less sure.", "The surface energy isn't converged with thickness: a thinner slab gives 0.58 J/m².", "The cut breaks 4.4 Bi–O (2.31 Å) and 4.4 Nb–O (2.00 Å) bonds per nm², besides 4.4 Bi–O (2.75 Å) contacts, for the two new faces together.", "The values leave out spin–orbit coupling, which takes the crystal's gap from 2.53 to 2.51 eV, and can move both band edges.", "The remaining notes are on the crystal's structure and ground state.", "The crystal's relaxation moved far from the starting structure.", "The crystal lies 21 meV per atom above another structure of this formula, a measured one (COD 1532718) in space group Pnna.", "Without spin–orbit coupling, a wide gap in r²SCAN of an oxide of Bi is typically within about 10% of the measured edge of absorption."]}, "run_times": {"this_property": ["The learned potential PET-OMat, first guess at the structure, which DFT may not use (12 atoms): 11 s on 4 vCPUs (Intel Xeon).", "The learned potential PET-OMat, screening and relaxations of candidate slabs, 4 runs (at most 128 atoms): from 91 s (1 face) to 7.0 min (15 faces) on 16 vCPUs, summing to 13 min.", "r²SCAN relaxation in a fixed cell, 6 runs (cell with vacuum): from 20 s (24 atoms, 12 k-points, 8 steps) to 91 s (60 atoms, 9 k-points, 12 steps) on 16 vCPUs (Intel Xeon), summing to 4.3 min.", "r²SCAN single point, 9 runs: from 16 s (24 atoms, 20 k-points, cell with vacuum) to 6.2 min (60 atoms, 90 k-points, cell with vacuum) on 16 vCPUs (Intel Xeon), summing to 11 min.", "r²SCAN single point, 7 runs: from 15 s to 36 s (both of those: 12 atoms, 96 k-points) on 4 vCPUs (Intel Xeon), summing to 2.9 min.", "r²SCAN single point with band energies, 3 runs (cell with vacuum): from 38 s (36 atoms, 20 k-points, bands at 38 k-points) to 89 s (60 atoms, 12 k-points, bands at 20 k-points) on 16 vCPUs (Intel Xeon), summing to 3.0 min.", "r²SCAN single point with band energies, 2 runs (12 atoms, bands at 1 k-point): 8 s (60 k-points) and 19 s (48 k-points) on 4 vCPUs (Intel Xeon).", "HSE06 single point with band energies (12 atoms, 60 k-points, bands at 4 k-points): 25 s on 16 vCPUs (Intel Xeon).", "HSE06 single point, 3 runs (cell with vacuum): from 37 s (24 atoms, 9 k-points) to 70 s (36 atoms, 4 k-points) on 16 vCPUs (Intel Xeon), summing to 2.8 min.", "Together these used 9.4 vCPU-hours.", "These runs were for 4 cuts of its faces together."]}}